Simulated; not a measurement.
{"property": "core-level binding energies and their shifts (XPS)", "surface": "bare C54-TiSi₂(001)", "species": "CH3F (fluoromethane), adsorbed whole. Its F is bonded to 1 Ti of the surface.", "structure_from": "r²SCAN+rVV10 in our DFT code relaxed it, after a search with a learned potential. It's the lowest structure found in which the adsorbate stays whole, and its reactions, which may lead lower, weren't searched for. In that functional it lies at -0.72 eV from the clean slab and the free adsorbate.", "series": ["Core levels after adsorption of the fluoromethanes on bare C54-TiSi₂(001), changing the number of F", "Core levels after adsorption of compounds of C on bare C54-TiSi₂(001), changing the ligands", "Core levels after adsorption of CH3F on bare silicides and aluminides, changing the compound"], "slab": "The slab was cut from the bulk crystal, with 4 atomic layers. The lowest 2 are held at the bulk's places. Here its cell has 32 Ti, 64 Si, C, 3 H and F in all, on 1.57 nm², which makes 0.64 of the added species per nm². This four-layer slab takes a slight (2×1) distortion, which is calculated and not a measured one. The clean face is metastable, as a rearranged form of a slab of 96 atoms lies about 1.1 eV lower in r²SCAN+rVV10.", "definition": "A binding energy is the energy that takes one electron out of that atom's core shell, with the other electrons relaxed and the nuclei held, as in the main line of an X-ray photoelectron spectrum (XPS). It counts from the Fermi level. For a shift from a gas, the clean face's work function is added. A shift is this line less the other, so that a positive one is a higher binding energy. Its initial-state part is the change in the depth of the shell's Kohn–Sham level without a hole, and its final-state part is the rest, which is negative where the hole is better screened. Satellites, multiplets and vibrations are left out.", "method": "Plane-wave PAW DFT in VASP 6.6.1, in r²SCAN, RPBE and PBEsol, all on that one structure, with a cutoff of 450 eV, real-space projectors, Gaussian smearing of 0.15 eV, a Γ-centred 3×3 mesh, and the Coulomb kernel cut off across the vacuum. The PAW files are Ti_sv, Si_GW, C, H and F. Each energy is the difference of two self-consistent total energies, with and without the hole (ΔSCF). The hole is spherical and has no spin, and the rest of the core is frozen. The runs have no spin. The electron goes to the Fermi level. Our own classical correction, for a charge and its mirror image with the calculated dipole, takes out the repulsion of the hole's periodic images. Charges are Bader's, from critic2, and count the hole's own. They're only a rough guide to a shift, since a hole makes its atom's basin swell, and the border between two atoms of one element moves easily. So a species' gain of Bader electrons overstates what the hole draws from the slab, most of all where its atom is bonded to the surface. A bond here is a distance within about 0.4 Å of the sum of two covalent radii.", "scale": "The calculation gives only differences, so each functional is made to match one measured line of each element, which no shift depends on: F 1s at 694.31 eV in HF gas (as given by Beach, 1985); C 1s at 290.84 eV in CH4 gas (as given by Wang and Chong, 2025); Ti 2p3/2 at 453.8 eV from the Fermi level in titanium (as given by the X-Ray Data Booklet); Si 2p3/2 at 107.1 eV in SiH4 gas (our estimate from the 107.3 eV that Ozaki et al., 2016 give for Si 2p, which we take for the doublet's centre).", "known_errors": "Our lab check was on faces of metals, clean and with atoms or small molecules. r²SCAN missed 19 measured shifts of the substrate's own top atoms by 0.07 eV on average, or 20% of their mean size (RPBE by 0.06 eV and PBEsol by 0.06 eV), and by 0.1 at most, and had the right sign in 15 of the 15 of 0.2 eV or more. It missed 34 binding energies by 0.20 eV on average, or 0.05% (RPBE by 0.26 eV and PBEsol by 0.27 eV), and by 0.7 at most. In a change of those from one species or surface to another it missed by 0.29 eV, or 23% of the changes' mean size. That met our own marks. It had no case like this one, with such a species on this sort of substrate, so these values' errors may be larger. The scale of Ti is set in a metallic crystal, and carries over to other materials less well. On such scales r²SCAN's binding energies of gases were off from measurements by -0.1 to +0.1 eV for Sn, -1.2 to -0.3 eV for Ti, -1.1 to -0.3 eV for Cr, +0.3 to +0.4 eV for Fe and +0.2 to +0.9 eV for Co (at most 0.3%), and no other element was tested. A distance between such a line and another element's has that error too, and shifts between like compounds should be surer. On the molecules by which we chose the PAW files, r²SCAN's shifts differed on average from those of all-electron PySCF, whose whole core relaxes, by 0.03 eV for F (3%; 8 molecules; 0.01 eV in the final-state part alone), 0.05 eV for C (1%; 10 molecules; 0.03 eV in the final-state part alone), 0.09 eV for Ti (3%; 3 molecules; 0.10 eV in the final-state part alone) and 0.18 eV for Si (7%; 6 molecules; 0.11 eV in the final-state part alone). In tests on Al, Cu or Ru, a line moved by 0.02 eV on average and 0.07 at most with the holes twice as far apart, at the same coverage (6 holes, in PBEsol); by 0.01 eV on average and 0.02 at most with a finer k-mesh (6 holes, in PBEsol); by 0.04 eV on average and 0.14 at most with a cutoff of 600 eV and exact projectors (6 holes, in r²SCAN). At the top of a tall species the holes' distance moved one by 0.11 eV. No thicker slab of a metal was tested. No shift of a surface species from a free molecule was checked against measurements, and such a one also has the error of the face's vacuum level. The lines are for this coverage, and include the field of the species in the other cells. In three PBEsol tests outside metals, a quarter of the coverage moved a line by 0.14 to 0.37 eV, or 14 to 27% of the species' change to the vacuum level. A line also depends on its structure: bonds 0.02 Å shorter moved one molecule's Hf 4f by 0.22 eV.", "substrate": {"about": "Its own lines are of a hole in a supercell of 108 atoms of the bulk crystal, at the slab's calculated lattice. The scales' crystals have lattices of their own, so even a pure metal's line can differ a little from the one that sets its scale.", "binding_energy_eV": {"Ti 2p3/2": {"r²SCAN": 453.35, "RPBE": 453.39, "PBEsol": 453.36}, "Si 2p3/2": {"r²SCAN": 98.97, "RPBE": 99.08, "PBEsol": 99.16}}, "clean_face's_work_function_eV": {"r²SCAN": 3.76, "RPBE": 3.66, "PBEsol": 3.84}, "work_function_with_the_species_in_r²SCAN_eV": 3.27}, "lines": [{"line": "F 1s", "atom": "F1", "which_is": "F in CH3F, bonded to C, and to Ti of the surface", "atoms_like_it_with_itself": 1, "bond_lengths_ang": {"C": [1.43], "surface Ti": [2.18]}, "height_over_the_clean_face's_outermost_heavy_atom_ang": 2.2, "binding_energy_eV": {"r²SCAN": 687.83, "RPBE": 687.59, "PBEsol": 687.65}, "shifts": [{"from": "free CH3F's F bonded to C", "eV": {"r²SCAN": -1.26, "RPBE": -1.59, "PBEsol": -1.47}, "initial-state_part_in_r²SCAN_eV": 2.06, "final-state_part_in_r²SCAN_eV": -3.32}], "in_r²SCAN": {"bader_charge_without_and_with_the_hole_e": [-0.7, -0.04], "species'_gain_of_bader_electrons_with_the_hole": 0.53, "correction_for_the_hole's_images_already_included_eV": 0.0}}, {"line": "C 1s", "atom": "C2", "which_is": "C in CH3F, bonded to 3 H and F", "atoms_like_it_with_itself": 1, "bond_lengths_ang": {"H": [1.09, 1.09, 1.09], "F": [1.43]}, "height_over_the_clean_face's_outermost_heavy_atom_ang": 3.2, "binding_energy_eV": {"r²SCAN": 287.6, "RPBE": 287.37, "PBEsol": 287.3}, "shifts": [{"from": "free CH3F's C bonded to 3 H and F", "eV": {"r²SCAN": -2.24, "RPBE": -2.47, "PBEsol": -2.4}, "initial-state_part_in_r²SCAN_eV": 1.06, "final-state_part_in_r²SCAN_eV": -3.3}], "in_r²SCAN": {"bader_charge_without_and_with_the_hole_e": [0.41, -0.69], "species'_gain_of_bader_electrons_with_the_hole": 0.71, "correction_for_the_hole's_images_already_included_eV": -0.02}}, {"line": "Ti 2p3/2", "atom": "Ti3", "which_is": "surface Ti bonded to 8 Si, and to F of the species", "atoms_like_it_with_itself": 1, "bond_lengths_ang": {"Si": "2.56 to 2.91", "species F": [2.18]}, "height_over_the_clean_face's_outermost_heavy_atom_ang": 0.0, "binding_energy_eV": {"r²SCAN": 453.99, "RPBE": 453.97, "PBEsol": 453.95}, "shifts": [{"from": "the substrate's own line", "eV": {"r²SCAN": 0.63, "RPBE": 0.58, "PBEsol": 0.59}, "initial-state_part_in_r²SCAN_eV": 1.01, "final-state_part_in_r²SCAN_eV": -0.38}], "in_r²SCAN": {"bader_charge_without_and_with_the_hole_e": [1.3, 0.91], "correction_for_the_hole's_images_already_included_eV": 0.0}}], "agreement_of_the_functionals": {"shifts_whose_sign_they_agree_on": 3, "shifts_whose_sign_they_disagree_on": 0, "their_mean_span": "0.21 eV, or 15% of the shifts' mean size"}, "clean_face's_top_atoms'_binding_energies_in_r²SCAN_eV": ["Ti bonded to 8 Si, 0.1 Å deep: 453.74", "Ti bonded to 10 Si, 2.2 Å deep: 453.35", "Ti bonded to 10 Si, 2.1 Å deep: 453.68"], "structure": {"about": "In Å, with z along the outward normal. The atoms with lines are numbered, and the rest of the species and the slab's nearest atoms follow.", "cell_ang": [[12.547, 0.0, 0.0], [-1.763, 12.492, 0.0], [0.0, 0.0, 21.0]], "atoms": ["F1 0.00 0.00 0.00", "C2 0.38 0.95 0.99", "Ti3 0.20 0.06 -2.18", "H -0.18 1.86 0.79", "H 1.45 1.11 0.88", "H 0.13 0.50 1.95", "Si -0.23 1.36 -4.33", "Si 1.04 -2.40 -2.27", "Si 0.70 -1.25 -4.38", "Si 2.10 1.99 -2.20", "Si 2.96 -0.39 -2.20", "Si -0.67 2.75 -2.18", "Si -2.54 0.75 -2.28", "Si -1.48 -2.32 -2.27", "Ti -1.99 -0.77 -4.30", "Ti 2.50 0.79 -4.41"]}, "run_times": ["the ground state of a slab in VASP, in PBEsol and then RPBE and then r²SCAN (101 atoms): 2,454 s on 16 vCPUs (AMD EPYC).", "a core hole of a slab in VASP, in PBEsol and then RPBE and then r²SCAN, 3 runs (101 atoms): 2,883 to 5,844 s each on 16 vCPUs (AMD EPYC, Intel Xeon)."]}